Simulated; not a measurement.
{"formula": "SmMn2O5", "space_group": "Pbam", "property": "effective masses", "method": {"name": "r²SCAN+U without spin–orbit coupling or phonons, as the bare bands' conductivity masses, averaged over each edge's carriers at 300 K", "program": "Our DFT code and BoltzTraP2 26.3.1"}, "notes": ["A carrier's mass is the harmonic mean over directions.", "The distance to the next band is the least at one k-point, among the states within 0.1 eV of the edge.", "Real 4f levels, which are left out, can lie within the gap, and then take the place of a band edge.", "The moments are held in their order, which a real crystal may have lost at 300 K. Another order, even of nearly the same energy, can halve or double a heavy mass.", "Values are capped at 50 mₑ. A heavier mass is only rough, and the interpolation's noise can make it far too light.", "These masses can depend strongly on the U, and with the same U two codes differed by a quarter in one of our tests. Real carriers in such a crystal may hop as small polarons, which are left out.", "The remaining notes are on the crystal's structure and ground state.", "Sm is calculated as trivalent, with its 4f electrons held in the core, so their moment and levels are left out. Its PAW file is pslibrary's, regenerated with an added f projector that was set by agreement with VASP.", "Sm's empty 4f level may really lie below the conduction band, and narrow the gap.", "In our tests on oxides, the gap in r²SCAN with a U missed measured ones by 0.5 eV on average, and was about as often too wide as too narrow.", "r²SCAN+U can choose the wrong magnetic order, or give one to a crystal that really has none."], "caution": "Some of these results are doubtful; see the notes after them.", "values": {"electron_mass_mₑ": 5.3, "electron_masses_by_direction_mₑ": {"along c": 2.0, "along a": 26, "along b": 33}, "electron_density_of_states_mass_mₑ": 5.1, "effective_density_of_conduction_states_at_300_K_per_cm3": 2.9e+20, "distance_to_the_next_conduction_band_of_its_spin_eV": 0.0, "hole_mass_mₑ": 6.7, "hole_masses_by_direction_mₑ": {"along a": 4.4, "along c": 4.5, "along b": "over 50"}, "hole_density_of_states_mass_mₑ": 6.9, "effective_density_of_valence_states_at_300_K_per_cm3": 4.6e+20, "distance_to_the_next_valence_band_of_its_spin_eV": 0.0}, "structure": {"cell": {"a": 7.407, "b": 8.589, "c": 5.711}, "sites": [["Sm", "4g", 0.1395, 0.3279, 0], ["Mn", "4e", 0, 0, 0.2565], ["Mn", "4h", 0.0883, 0.6497, 0.5], ["O", "4f", 0, 0.5, 0.2755], ["O", "4g", 0.1592, 0.0531, 0], ["O", "4h", 0.1516, 0.0643, 0.5], ["O", "8i", 0.1006, 0.7941, 0.2467]], "relaxed_in": "r²SCAN+U (U = 1.7 eV on Mn)", "starting_structure": "a calculated one from the Materials Project"}, "ground_state": {"method": "r²SCAN+U", "program": "our DFT code", "energy_above_hull_meV_per_atom": 0, "magnetic_order_without_4f_moments": "antiferromagnetic"}, "notes_on_the_results": {"notes": ["Holes: 4.42 mₑ along a, 4.54 along c and 370 along b, with a harmonic mean of 6.68. Their density-of-states mass, with all bands and valleys, is 6.92 mₑ. At the edge's own wavevector, the next band of its spin lies 0.08 eV lower. Among the states within 0.1 eV of the edge, that vertical distance falls to zero.", "The gap of these bands, 1.80 eV, is well under HSE06's, 3.10, but HSE06 can overstate the gaps of such compounds, so either may be the nearer.", "The magnetic cell is twice as large as the crystal's primitive cell. That folds the bands, so the next band can be the same one, brought from another wavevector."], "on_the_method": {"known_error": "We have no test on magnets or on bands as narrow as its electrons' and holes', whose masses depend strongly on the functional and the U, and whose real carriers often hop as small polarons."}}, "run_times": {"this_property": ["Our DFT code, r²SCAN+U single point with band energies, 8 runs (64 atoms, 60 k-points, spin-polarised): from 61 s (bands at 1 k-point) to 7.6 min (bands at 160 k-points) on 16 vCPUs (AMD EPYC), summing to 39 min.", "BoltzTraP2, band interpolation and Boltzmann transport (64 atoms, 20 bands, 205 irreducible k-points): 6 s on 4 vCPUs (Intel Xeon).", "Together these used 10 vCPU-hours."]}}